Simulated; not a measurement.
{"material": "amorphous Si₇₈La₂₂ oxynitride with 47% N", "family": "silicate glasses and oxynitrides", "design": {"base": "Si", "second": "La", "second_percent": 22, "third": null, "third_percent": 0, "fourth": null, "fourth_percent": 0, "nitrogen": 47}, "nominal_atomic_percent": {"La": 8.69, "N": 28.43, "O": 32.05, "Si": 30.83}, "method": "The learned potential PET-MAD-S 1.6 cooled 6 melts of about 101 atoms (starting temperature 3800 to 4100 K) at 84 to 90 K/ps, with its pressure corrected to DFT's, to 45% of their starting temperature, and then to 300 K in a few ps. r²SCAN+rVV10 then relaxed each glass's atoms and volume at 0 K. Springs kept the hot anions from pairing. So fast a quench leaves more disorder than a real glass has, and the composition may really crystallise or unmix. VASP then calculated the cells in r²SCAN+rVV10 at one k-point, without spin. A cell counts as relaxed if no force is over 0.15 eV/Å. A learned potential proposes how the ions follow a strain or a field, and directions in which it slides are pinned. That can leave one cell's modulus a fifth too high. The moduli are Voigt's averages, an upper bound. Neighbours are counted within 1.32 times the cation's usual distance to its three nearest anions, and their means are over the cations. The mean bond length averages each kind of bond's median. The formation energy is from the elements' crystals and molecules, whose runs had their own cutoff and k-meshes, with no correction. ε∞ and the Born charges are plain r²SCAN's. The spectrum is VASP's r²SCAN+U, with a U of 3 eV on La's 4f shell, in Dudarev's form. It is of independent electrons on a 2×2×2 mesh, with the empty bands raised by HSE06's shift from r²SCAN+U's levels. Tauc's line is fitted where α is 30,000 to 200,000 per cm, and no gap is given where it ends well below the cells' lowest transitions. The index is at 633 nm, from ε∞ in a finite field, with that spectrum's dispersion.", "check_against_measurements": {"summary": "Against measurements on dense films and bulk glasses of oxides and oxynitrides, this method's mean error, and its root-mean-square error in a change, were: density 1% low and 5% (45 cases); Young's modulus 18% low and 21% (29 cases); index 1% high and 3% (34 cases); dielectric constant κ 3% low and 37% (76 cases); Tauc gap 13% low and 23% (31 cases, and 1 with no value). Over amorphous materials of all sorts, they were 1% high and 2% for 50 bond lengths, and 1% high and 13% for 53 coordination numbers. No formation energy or thermal conductivity was compared. Those cases had no U on La, so the Tauc gap and the index with it haven't been compared with measurements.", "properties": {"density": {"bar": "met", "least_change_taken_as_resolved": "12%"}, "Young's modulus": {"bar": "missed, with an error in a change of 21% (23% among films), against a bar of 11% and 64% for predicting no change", "least_change_taken_as_resolved": "26%"}, "refractive index": {"bar": "missed, with an error in a change of 4.1% among films, against a bar of 3.5% and 19% for predicting no change", "least_change_taken_as_resolved": "7%"}, "dielectric constant κ": {"bar": "missed, with an error in a change of 37% (45% among films), against a bar of 15% and 90% for predicting no change", "least_change_taken_as_resolved": "45%"}, "Tauc gap": {"bar": "missed, with an error in a change of 23%, against a bar of 9% and 39% for predicting no change", "least_change_taken_as_resolved": "26%"}, "mean bond length": {"bar": "missed, with an error in a change of 2.7% among films, against a bar of 2% and 22% for predicting no change", "least_change_taken_as_resolved": "4%"}, "mean coordination number": {"bar": "missed, with an error in a change of 13% (15% among films), against a bar of 10% and 69% for predicting no change", "least_change_taken_as_resolved": "17%"}}}, "density_g_per_cm3": {"mean": 3.76, "standard_error": 0.027, "cells": 6}, "youngs_modulus_gpa": {"mean": 118.654, "standard_error": 3.398, "cells": 6}, "refractive_index": {"mean": 1.885, "standard_error": 0.006, "cells": 4}, "static_dielectric_constant": {"mean": 11.018, "standard_error": 0.704, "cells": 4}, "tauc_gap_ev": {"mean": 4.731, "standard_error": 0.053, "cells": 4}, "mean_coordination": {"mean": 4.625, "standard_error": 0.038, "cells": 6}, "mean_bond_length_angstrom": {"mean": 1.979, "standard_error": 0.011, "cells": 6}, "formation_energy_ev_per_atom": {"mean": -2.215, "standard_error": 0.004, "cells": 6}, "reuss_lower_bound_on_youngs_modulus_gpa": 109.816, "neighbours": {"La": {"N": {"number": 2.66, "median_distance_angstrom": 2.608}, "O": {"number": 4.151, "median_distance_angstrom": 2.552}}, "N": {"La": {"number": 0.815, "median_distance_angstrom": 2.608}, "Si": {"number": 2.509, "median_distance_angstrom": 1.724}}, "O": {"La": {"number": 1.134, "median_distance_angstrom": 2.552}, "Si": {"number": 1.624, "median_distance_angstrom": 1.648}}, "Si": {"N": {"number": 2.321, "median_distance_angstrom": 1.724}, "O": {"number": 1.684, "median_distance_angstrom": 1.648}}}, "spectrum": {"note": "Near and below the gap it includes the defect states that so fast a quench leaves.", "photon_energy_ev": [3.7, 4.2, 4.7, 5.2, 5.7, 6.2, 6.7, 7.2, 7.7], "epsilon_2": [0.0, 0.0, 0.026, 0.171, 0.48, 0.898, 1.552, 2.107, 2.598]}, "notes_on_the_results": {"remarks": ["HSE06's highest filled and lowest empty levels at Γ, which may be a defect's, lie 4.54, 4.49, 4.58, 4.40 eV apart in the cells. It puts the six levels on each side of the gap 0.96 eV further apart, on average, than r²SCAN+U does.", "Tauc's line is fitted to the cells' mean r²SCAN+U spectrum of independent electrons, raised by that much, where α is 30,000 to 200,000 cm⁻¹. α first reaches 10,000 cm⁻¹ at 5.05 eV and 100,000 cm⁻¹ at 6.00 eV.", "The cells' own indices are 1.898, 1.871, 1.895, 1.877, and those cells' mean density is 3.754 g/cm³."]}, "run_times": ["melt and quench on the learned potential PET-MAD-S 1.6 (with VASP's single points, to correct its pressure), 6 runs (99 to 104 atoms): 3,085 to 7,212 s each on 4 vCPUs (AMD EPYC, Intel Xeon).", "r²SCAN+rVV10 relaxation in VASP, 6 runs (99 to 104 atoms): 270 to 687 s each on 16 vCPUs (AMD EPYC, Intel Xeon).", "r²SCAN response to a field in VASP, 4 runs (99 to 104 atoms): 1,511 to 1,944 s each on 16 vCPUs (AMD EPYC, Intel Xeon).", "r²SCAN+rVV10 force constants in VASP, 4 runs (99 to 104 atoms): 556 to 1,379 s each on 16 vCPUs (AMD EPYC, Intel Xeon).", "r²SCAN+rVV10 elastic constants in VASP, 6 runs (99 to 104 atoms): 833 to 2,032 s each on 16 vCPUs (AMD EPYC, Intel Xeon).", "HSE06 levels in VASP, 4 runs (99 to 104 atoms): 123 to 256 s each on 16 vCPUs (Intel Xeon).", "r²SCAN+U levels in VASP, 4 runs (99 to 104 atoms): 179 to 234 s each on 4 vCPUs (AMD EPYC).", "r²SCAN+U optical spectrum in VASP, 4 runs (99 to 104 atoms): 469 to 578 s each on 16 vCPUs (AMD EPYC, Intel Xeon)."]}